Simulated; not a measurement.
{"formula": "Hf4Ru3Pd", "space_group": "Pmmm", "property": "optical response and colour of a metal", "method": {"name": "r²SCAN", "program": "dft", "known_error": "In our tests on 21 metals, its reflectance near 633 nm missed the measured one by 4 percentage points in the median, but by 19 to 28 in copper, TiN and AuAl₂, and in an earlier test by 38 in VN."}, "notes": ["The spectrum is that of independent particles, without local fields or spin–orbit coupling. The free electrons' damping isn't calculated, but taken as 0.1 eV. The transitions between bands are smeared by 0.1 eV, and their lifetimes, which would smooth peaks and dips, are left out.", "A reflectance is a flat surface's at normal incidence, and the colour is that of its mirror reflection in daylight. They and ε are means over polarisations. The film is free-standing and has that mean ε, and the sunlight is AM1.5G. The sphere is far smaller than the wavelength, and a value for a range is a mean over photon energy. The dip is the lowest clear local minimum from 390 to 750 nm, and its place is only rough.", "The lowest plasmon is taken as the first energy at which ε₁ rises through zero with an ε₂ under 2, or under 5 if that zero is sharp. The strongest peak of energy loss can lie far higher. Over 8 eV ε₁ often grazes zero, so the plasmon can be many eV wide, and another zero could have counted. Its energy hasn't been tested against measurement."], "structure": {"cell": {"a": 3.227, "b": 4.617, "c": 9.209}, "sites": [["Hf", "1a", 0, 0, 0], ["Hf", "1c", 0, 0, 0.5], ["Hf", "2r", 0, 0.5, 0.2444], ["Ru", "1f", 0.5, 0.5, 0], ["Ru", "2s", 0.5, 0, 0.2491], ["Pd", "1h", 0.5, 0.5, 0.5]], "relaxed_in": "r²SCAN", "starting_structure": "a calculated one from the Alexandria database"}, "values": {"unscreened_plasma_energy_of_free_electrons_eV": 4.64, "least_unscreened_plasma_energy_over_polarisations_eV": 4.36, "polarisation_of_plasmon_and_onset": "along b", "lowest_plasmon_eV": 12.39, "interband_onset_eV": null, "reflectance_percent": {"450 nm": 42, "550 nm": 46, "633 nm": 47, "650 nm": 48}, "permittivity_at_633_nm": {"ε1": 2.4, "ε2": 16}, "dip_in_reflectance": {"wavelength_nm": 440, "reflectance_percent": 42}, "interband_ε2": {"0.5 eV": 46, "0.75 eV": 40, "1 eV": 26, "1.25 eV": 22, "1.5 eV": 21, "2 eV": 15, "3 eV": 13, "5 eV": 13}, "colour_CIELAB": {"L*": 73, "a*": 0, "b*": 4, "C*": 4}, "sunlight_absorbed_by_an_opaque_piece_percent": 45, "daylight_through_a_10_nm_film_percent": 29, "width_of_hyperbolic_range_eV": 0.0, "absorption_of_a_small_sphere_in_water_um2_per_um3": {"400 to 700 nm": 14, "700 to 1350 nm": 6.3}, "mean_interband_ε2_from_800_to_2500_nm": 30}, "ground_state": {"method": "r²SCAN", "program": "dft", "energy_above_hull_meV_per_atom": 57, "magnetic_order": "none"}, "notes_on_the_results": {"notes": ["The free electrons' plasma energy is 4.64 eV (4.6 along a, 5.0 along b and 4.4 along c). The plasmon is given for light polarised along b, where the crystal conducts best. That polarisation's ε₁ first rises through zero at 1.82 eV, but with an ε₂ of 14 that is too damped to count as a plasmon. The lowest zero that is sharp, or has little loss, is the plasmon at 12.39 eV.", "Up to 8 eV, the mean ε₂ of the transitions between bands has a local peak of 18 at 4.0 eV. For light polarised along b, the ε₂ of the transitions between bands is already over 1 at 0.3 eV, the lowest energy that is looked at, so no onset is given. A clear window, in which it stays under 1 just above the plasmon, is looked for only where the plasmon lies under 5 eV.", "At 633 nm, depending on the polarisation, it reflects 51% along a, 44% along b and 47% along c, a contrast of 7 points.", "The absorption of a small sphere of it in water has no strong, clear peak between 0.5 and 5 eV, but rises to 41 μm² per μm³ by 5 eV. The sphere's plasmon needs ε₁ near −3.5 and a small ε₂.", "From 1.08 eV to 1.88 eV, ε₁ is negative for one polarisation and positive for another, and that is the widest of several such stretches. But to count as hyperbolic it has to be larger in size than ε₂ in both, and no such range is 0.05 eV wide. Within that stretch it comes nearest at 1.34 eV, where ε is 7.1 + 23i along a, −6.1 + 21i along b and −7.1 + 23i along c."]}, "run_times": {"this_property": ["r²SCAN single point with independent-particle optics (8 atoms, 420 k-points, 210-point k-mesh for the optics, 168 bands, k·p interpolation between the k-points): 3.3 min on 4 vCPUs (Intel Xeon)."]}}